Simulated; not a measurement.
{"material": "amorphous Sb₅₇Ge₁₃Se₃₀", "nominal_atomic_percent": {"Ge": 13.0, "Sb": 57.0, "Se": 30.0}, "how_its_cells_were_made": "A learned potential (a NEP) cooled 6 melts of about 100 atoms (starting temperature 1200 K) at 0.7 to 2.1 K/ps, under 0.3 GPa, and another, PET-MAD, annealed them. VASP, in r²SCAN+rVV10 without spin, then relaxed each glass's atoms and volume at 0 K. The melts were cooled under a load, which was chosen to bring six trial glasses near their measured densities. So fast a quench leaves more disorder than a real glass has, and the composition may really crystallise or unmix.", "cell": "Number 4 of 6. One cell's values scatter about the glass's.", "atoms_in_the_cell": {"Ge": 13, "Sb": 58, "Se": 30}, "structure": {"method": "A learned potential's quench, last relaxed in r²SCAN+rVV10 by our DFT code.", "cubic_cell_side_angstrom": 14.427, "positions_angstrom": {"Ge": [[13.61, 2.6, 11.57], [8.8, 3.43, 10.37], [0.82, 2.75, 8.15], [2.68, 0.18, 7.05], [9.7, 11.32, 1.17], [8.22, 7.19, 10.33], [3.09, 5.75, 1.58], [6.32, 12.06, 14.38], [7.42, 10.19, 1.18], [2.28, 1.96, 2.23], [10.77, 7.0, 2.83], [13.47, 0.08, 2.51], [5.19, 8.69, 8.43]], "Sb": [[2.99, 14.12, 0.99], [7.77, 5.24, 3.83], [11.71, 1.97, 6.65], [11.3, 7.69, 7.44], [5.23, 8.85, 2.15], [9.08, 5.31, 14.16], [2.55, 8.68, 4.93], [0.46, 12.78, 0.97], [1.43, 3.88, 0.5], [6.39, 9.78, 6.29], [13.09, 10.46, 4.73], [5.95, 13.91, 4.12], [12.16, 1.89, 0.85], [6.52, 14.39, 1.3], [13.44, 3.8, 2.8], [4.44, 5.43, 10.75], [13.7, 9.42, 10.25], [1.04, 7.04, 9.44], [14.07, 6.98, 0.39], [9.46, 12.3, 6.05], [3.83, 11.1, 5.89], [2.18, 8.25, 1.0], [0.18, 11.24, 12.38], [11.03, 13.69, 10.39], [6.63, 9.36, 10.58], [5.17, 7.73, 12.39], [9.89, 10.58, 13.01], [2.79, 9.39, 9.43], [5.22, 7.17, 4.62], [14.42, 8.36, 6.35], [13.21, 13.9, 6.24], [10.94, 2.7, 3.96], [5.08, 6.07, 8.02], [13.6, 4.17, 6.61], [5.74, 3.1, 0.76], [9.46, 14.06, 1.35], [10.47, 5.32, 5.0], [7.82, 12.49, 12.19], [7.78, 1.6, 5.0], [10.9, 9.49, 9.71], [11.58, 9.62, 2.33], [8.48, 3.34, 1.73], [1.38, 10.5, 2.72], [10.31, 3.1, 12.66], [2.54, 0.8, 12.74], [12.24, 5.36, 8.9], [4.25, 12.39, 10.89], [9.73, 4.24, 7.96], [7.14, 5.09, 11.6], [0.59, 10.65, 8.0], [3.22, 5.13, 4.14], [8.49, 6.83, 7.7], [4.57, 2.71, 3.4], [4.13, 11.39, 3.03], [0.61, 1.51, 4.25], [2.56, 8.94, 12.6], [4.98, 13.6, 7.91], [5.59, 1.87, 8.95]], "Se": [[6.49, 3.06, 6.71], [2.54, 5.89, 7.48], [8.4, 7.36, 2.52], [1.65, 12.78, 10.74], [7.78, 12.02, 4.06], [12.47, 4.54, 12.31], [12.84, 9.21, 14.33], [10.41, 7.42, 11.29], [2.09, 13.74, 4.9], [0.53, 0.32, 8.3], [9.16, 0.08, 13.19], [4.09, 11.51, 13.67], [12.36, 12.72, 12.38], [11.75, 13.39, 3.76], [8.15, 8.78, 13.78], [14.0, 6.43, 3.04], [1.37, 6.63, 12.1], [10.59, 9.7, 5.03], [11.93, 12.5, 8.17], [5.28, 5.73, 0.65], [4.94, 0.35, 11.82], [8.88, 0.33, 6.91], [1.21, 3.31, 10.49], [14.08, 1.28, 13.53], [2.93, 2.58, 6.99], [11.41, 5.62, 0.96], [3.31, 3.24, 13.26], [7.84, 11.3, 7.89], [7.86, 1.26, 10.14], [12.16, 1.61, 9.91]]}}, "density": {"method": "The volume that VASP's r²SCAN+rVV10 gave after the learned potential's quench.", "known_error": "It was about 4% under the measured density in 32 chalcogenide glasses and films.", "g_per_cm3": 5.74}, "thermal_conductivity": {"method": "Calculated by the harmonic theory of Allen and Feldman, in r²SCAN+rVV10 without spin, by our plane-wave PAW DFT code. That relaxed the cell's atoms again at its volume, to 0.003 eV/Å, and found its force constants by perturbation theory, at 300 eV and Γ. They were interpolated to 4×4×4 wavevectors. The long-ranged forces of the Born charges are left out in this cell, where the filled and empty levels at that k-point, which may be a defect's, lie within 0.5 eV, and the levels there are smeared by 0.05 eV. A mode's diffusivity sums its couplings to the others by the heat flux, and we gave that sum's delta function a Gaussian's standard deviation of 0.33 meV, which is four spacings of the lower half of the modes. The modes have Bose–Einstein statistics, and the structure is frozen at every temperature. Anharmonicity, the long free paths of sound waves, any electrons' heat and a film's interfaces are left out.", "known_error": "It usually reads low, and it failed its check on changes. For about 35 chalcogenide glasses and films at room temperature, it gave a median of about 0.75 of the measured value, and 0.6 to 1.15 for eight in ten. Most bulk selenides read about 0.7, as did Ge₂Sb₂Te₅, the best-measured film, while one laboratory's films and two Te-rich glasses mostly read high. It followed the changes among bulk Ge–Ga–Se glasses, but among like tellurides it did worse than assuming none. Other temperatures are unchecked, and many such glasses soften or crystallise below 600 K.", "at_300_k_w_per_m_k": 0.165, "along_x_y_and_z_at_300_k_w_per_m_k": [0.175, 0.155, 0.167], "by_temperature_w_per_m_k": {"100 K": 0.154, "150 K": 0.161, "200 K": 0.164, "250 K": 0.165, "300 K": 0.165, "400 K": 0.166, "500 K": 0.167, "600 K": 0.167}}, "notes_on_the_results": {"remarks": ["1 of the 6 melts showed Bragg peaks at first, and ended amorphous only when cooled again, faster."]}, "run_times": ["r²SCAN+rVV10 relaxation, perturbation theory and Allen–Feldman sums in our DFT code (101 atoms): 968 s on 16 vCPUs (AMD EPYC)."]}